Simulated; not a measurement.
{"formula": "Rb4NpI7", "space_group": "C2/m", "property": "magnetic ground state among collinear orders", "method": {"name": "r²SCAN+U (U = 1 eV on Np)", "program": "dft", "known_error": "Our tests don't give its error for the magnetic order of a compound of Np or Pu, and it can choose the wrong order, or give one to a crystal that really has none."}, "notes": ["The moments are spins alone, and a site's is that within a sphere whose radius is about 0.4 of its atom's shortest bond.", "The values with spin–orbit coupling rest on a further run, with no atom moved and the spins started along c. All the others leave it out. A small change in an actinide's spin doesn't show that the coupling matters little.", "The moments on neptunium are the spins alone, without the orbital moment, which opposes the spin and is usually as large or larger. The real moments on neptunium, and their order, may be quite different, or they may vanish."], "caution": "Some of these results are doubtful; see the notes after them.", "structure": {"cell": {"a": 18.424, "b": 6.192, "c": 12.374, "beta": 105.78}, "sites": [["Rb", "4i", 0.244, 0, 0.6661], ["Rb", "4i", 0.4861, 0, 0.2939], ["Np", "2a", 0, 0, 0], ["I", "2b", 0, 0.5, 0], ["I", "4i", 0.1181, 0, 0.8606], ["I", "4i", 0.1203, 0, 0.232], ["I", "4i", 0.3545, 0, 0.4603]], "relaxed_in": "r²SCAN+U (U = 1 eV on Np)", "starting_structure": "a calculated one from the Alexandria database"}, "values": {"magnetic_order": "ferromagnetic", "kind_of_order_is_decided_in_this_method": false, "net_moment_μB_per_formula_unit": 4.0, "magnetisation_T": 0.069, "site_moments_μB": {"Np": 3.85}, "with_spin_orbit": {"sizes_of_spin_moments_μB": {"Np": 3.73}, "net_spin_moment_μB_per_formula_unit": 3.89}, "without_it_on_the_same_k_points": {"sizes_of_spin_moments_μB": {"Np": 3.85}, "net_spin_moment_μB_per_formula_unit": 4.0}, "list_of_orders": [{"order": "spins opposed in none of the Np–Np pairs at 6.19 Å, all at 9.72 Å and all at 12.37 Å", "energy_meV_per_magnetic_atom": 0.0}, {"order": "spins opposed in none of the Np–Np pairs at 6.19 Å, none at 9.72 Å and all at 12.37 Å", "energy_meV_per_magnetic_atom": 0.0}, {"order": "parallel spins", "energy_meV_per_magnetic_atom": 0}, {"order": "spins opposed in none of the Np–Np pairs at 6.19 Å, all at 9.72 Å and none at 12.37 Å", "energy_meV_per_magnetic_atom": 0.0}, {"order": "spins opposed in all of the Np–Np pairs at 6.19 Å, half at 9.72 Å and all at 12.37 Å", "energy_meV_per_magnetic_atom": 1.2}]}, "ground_state": {"method": "r²SCAN+U", "program": "dft", "energy_above_hull_meV_per_atom": 61}, "notes_on_the_results": {"notes": ["By their coarse meshes of k-points, the list's energies can be several meV off.", "The magnetic order is undecided, since the lowest states are too close to rank with confidence. One of them has opposed spins and no net moment, and the values are for another. The pairs that I bridges at over 140° are Np–I–Np at 6.19 Å (180°).", "This is the lowest state found from seven collinear starts. The list's distances and energies, per Np, are from rougher runs with fewer k-points, on the structure relaxed from parallel spins. With the full k-points, and relaxed only where that promised a gain, the best other state lies within 0.1 meV per Np of it. In the rougher runs, an opposed order at +1.5 meV per Np has a gap in r²SCAN+U that is 0.22 eV wider than parallel spins'. The list leaves out further states, from +1.5 up.", "The electrons with a U may settle in several states, and this is the lowest that a search found in this cell."]}}